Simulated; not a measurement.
{"formula": "W3Al8", "space_group": "C2/m", "property": "electric field gradients and quadrupole couplings", "method": {"name": "r²SCAN", "program": "dft", "known_error": "In our tests on 74 crystals, 83 quadrupole couplings of various elements lay typically 10% from the measured ones, and within 25% four times in five, though small ones can be far off."}, "notes": ["The gradients are for atoms at rest. Vzz is the tensor's principal value of largest size. A coupling is the size of eQVzz/h, for the isotope's tabulated quadrupole moment Q (Stone, IAEA, INDC(NDS)-0833, 2021). A site's number counts its element's sites in the structure's order.", "Spin–orbit coupling is left out, which can move the gradients at and beside W. In our tests it moved some heavy elements' by next to nothing, and Bi's in Bi₂Se₃ by over half.", "We haven't compared a gradient at W1 and W2 with measurement, so the known error doesn't cover it."], "caution": "Some of these results are doubtful; see the notes after them.", "values": {"sites": {"W1": {"Vzz_1e21_V_per_m2": -30.7, "asymmetry": 0.03}, "W2": {"Vzz_1e21_V_per_m2": -23.9, "asymmetry": 0.49}, "Al1": {"Vzz_1e21_V_per_m2": 2.12, "asymmetry": 0.94, "Vzz_axis": "at 48° to its shortest bond (to Al)", "isotope": "27Al", "quadrupole_coupling_size_MHz": 7.5, "highest_NQR_line_MHz": 2.0}, "Al2": {"Vzz_1e21_V_per_m2": -1.13, "asymmetry": 0.65, "Vzz_axis": "at 77° to its shortest bond (to Al)", "isotope": "27Al", "quadrupole_coupling_size_MHz": 3.99, "highest_NQR_line_MHz": 1.12}, "Al3": {"Vzz_1e21_V_per_m2": -0.82, "asymmetry": 0.34, "Vzz_axis": "along its bonds to Al and W", "isotope": "27Al", "quadrupole_coupling_size_MHz": 2.91, "highest_NQR_line_MHz": 0.855}, "Al4": {"Vzz_1e21_V_per_m2": 4.66, "asymmetry": 0.06, "Vzz_axis": "at 89° to its shortest bond (to W)", "isotope": "27Al", "quadrupole_coupling_size_MHz": 16.5, "highest_NQR_line_MHz": 4.95}}}, "structure": {"cell": {"a": 9.111, "b": 3.659, "c": 10.019, "beta": 101}, "sites": [["W", "2a", 0, 0, 0], ["W", "4i", 0.0947, 0, 0.6575], ["Al", "4i", 0.1859, 0, 0.2765], ["Al", "4i", 0.2722, 0, 0.91], ["Al", "4i", 0.367, 0, 0.5429], ["Al", "4i", 0.4609, 0, 0.1802]], "relaxed_in": "r²SCAN", "starting_structure": "a calculated one, made by putting other elements into a structure from the Materials Project or the Crystallography Open Database and relaxing it with the learned potential PET-OMat"}, "ground_state": {"method": "r²SCAN", "program": "dft", "energy_above_hull_meV_per_atom": 0, "magnetic_order": "none"}, "notes_on_the_results": {"notes": ["By Löwdin's projections, Al1's p orbital along the axis of Vzz holds 0.67 electrons, and the two across it 0.77 each on average; Al2's p orbital along the axis of Vzz holds 0.81 electrons, and the two across it 0.73 each on average; Al4's p orbital along the axis of Vzz holds 0.54 electrons, and the two across it 0.76 each on average. These counts move charge from anions to cations, so they compare only between sites with like neighbours, and to about 0.03 electron. In our tests such counts followed large changes of a gradient, but not always those of about 10%.", "At W1 and W2, a coarser mesh of k-points may change the gradient by up to a quarter, or by 0.04 × 10²¹ V/m² where it is small.", "Where the asymmetry is near 1, Vzz's sign and axis say little."]}, "run_times": {"this_property": ["r²SCAN single point with electric field gradients, 2 runs (11 atoms): 7 s (540 k-points) and 12 s (1,152 k-points) on 16 vCPUs (AMD EPYC).", "r²SCAN single point (11 atoms, 540 k-points): 10 s on 16 vCPUs (AMD EPYC).", "Together these used 7.7 vCPU-minutes."]}}